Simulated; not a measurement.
{"formula": "CrTa2Se2S4", "space_group": "R3m", "property": "Bader charges", "method": {"name": "r²SCAN+rVV10, with Bader's analysis of the density", "program": "our DFT code", "known_error": "In our tests on over 100 crystals, our DFT code's and VASP's mean charges of an element differed by 0.01 e in the median, and by about 0.3 e at most, in perchlorates, where our DFT code's match a calculation with all the electrons."}, "notes": ["A Bader charge is not an oxidation state: in a salt it's usually smaller, and in an alloy it also counts how the atoms share the space.", "Our own script averages the atoms' charges, and gives any maximum of the density on a bond between two like atoms of a non-metal or metalloid to those atoms.", "Electrons between the atoms, as in an electride, count as an atom's unless the density has a maximum there.", "The values leave out spin–orbit coupling.", "The remaining notes are on the crystal's structure and ground state.", "Without a U, r²SCAN+rVV10 can turn an insulating sulfide or selenide with moments into a metal, as r²SCAN did GaV₄S₈ in our tests, though most such metals had no gap in HSE06 either.", "r²SCAN+rVV10 can give a metal moments that are too large, or that the real one lacks, and can choose the wrong order."], "values": {"mean_charges_e": {"Cr": 1.14, "Ta": 1.86, "Se": -0.56, "S": -0.94}, "mean_basin_volumes_Å3": {"Cr": 10.2, "Ta": 12.6, "Se": 25.3, "S": 23.3}}, "structure": {"cell": {"a": 3.319, "c": 56.325}, "sites": [["Cr", "3a", 0, 0, 0], ["Ta", "3a", 0, 0, 0.2217], ["Ta", "3a", 0, 0, 0.4451], ["Se", "3a", 0, 0, 0.3056], ["Se", "3a", 0, 0, 0.3611], ["S", "3a", 0, 0, 0.0841], ["S", "3a", 0, 0, 0.1395], ["S", "3a", 0, 0, 0.5274], ["S", "3a", 0, 0, 0.5827]], "relaxed_in": "r²SCAN+rVV10", "starting_structure": "a calculated one from the Alexandria database"}, "ground_state": {"method": "r²SCAN+rVV10", "program": "our DFT code", "energy_above_hull_meV_per_atom": 70, "magnetic_order": "ferrimagnetic"}, "notes_on_the_results": {"notes": ["The remaining notes are on the crystal's structure and ground state.", "The crystal's relaxation began in space group P3m1 with 9 atoms in the primitive cell, and didn't keep that symmetry.", "Its opposed Cr and Ta moments are equal, as in an antiferromagnet, and it counts as ferrimagnetic only because no symmetry relates their sites."]}, "run_times": {"this_property": ["Our DFT code, r²SCAN+rVV10 single point with Bader charges (36 atoms, 140 k-points, spin-polarised): 16 min on 16 vCPUs (AMD EPYC)."]}}